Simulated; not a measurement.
{"formula": "C6H12Br2N4NiO2", "space_group": "P2_1/c", "property": "band gap", "method": {"name": "HSE06, without phonons or spin–orbit coupling", "program": "dft", "known_error": "In our tests on 44 magnetic insulators of 3d metals, HSE06 missed the measured gap, mostly an edge of absorption, by 0.7 eV on average, and was usually too wide."}, "notes": ["Excitations within a partly filled d shell can absorb light far below this gap.", "Coordinates of k are in the reciprocal axes of the conventional cell.", "The remaining notes are on the crystal's structure and ground state.", "r²SCAN+rVV10 can choose the wrong magnetic order, or give one to a crystal that really has none."], "values": {"band_gap_eV": 4.53, "gap_type": "direct", "valence_top_at": "Γ", "conduction_bottom_at": "Γ", "least_direct_gap_eV": 4.53}, "structure": {"cell": {"a": 7.644, "b": 9.387, "c": 8.252, "beta": 95.86}, "sites": [["Ni", "2a", 0, 0, 0], ["C", "4e", 0.3277, 0.0179, 0.2463], ["C", "4e", 0.356, 0.1403, 0.0287], ["C", "4e", 0.4945, 0.0715, 0.2625], ["O", "4e", 0.0891, 0.0241, 0.7718], ["N", "4e", 0.2424, 0.0612, 0.0996], ["N", "4e", 0.4905, 0.6493, 0.3762], ["H", "4e", 0.0355, 0.0999, 0.702], ["H", "4e", 0.0775, 0.5621, 0.205], ["H", "4e", 0.2643, 0.5495, 0.8285], ["H", "4e", 0.3322, 0.1902, 0.9109], ["H", "4e", 0.3784, 0.6959, 0.4079], ["H", "4e", 0.3976, 0.5608, 0.1437], ["Br", "4e", 0.1013, 0.7364, 0.0111]], "relaxed_in": "r²SCAN+rVV10", "starting_structure": "a measured one from the Crystallography Open Database"}, "ground_state": {"method": "r²SCAN+rVV10", "program": "dft", "energy_above_hull_meV_per_atom": 145, "band_gap_eV": 2.55, "magnetic_order": "antiferromagnetic"}, "notes_on_the_results": {"notes": ["The conduction bands are as low at the zone-boundary point k = (0, 0, 0.5), to within 0.01 eV."]}, "run_times": {"this_property": ["HSE06 single point with band energies (54 atoms, 16 k-points, bands at 6 k-points, spin-polarised): 57 s on 32 vCPUs (AMD EPYC)."]}}